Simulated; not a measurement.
{"formula": "NaYGeO4", "space_group": "Pnma", "property": "surface energy and band edges", "of": {"face": "(1 1 0)", "termination": "2 O, with GeO2 at 0.84 Å beneath it as cut"}, "method": {"name": "r²SCAN on a slab, with HSE06 for the band edges that are marked so", "program": "dft", "known_error": "In our tests on ten faces, ionisation energies were on average 0.4 eV off in HSE06 and 0.8 in r²SCAN, and up to 1.1 and 1.7 too low (MgO), and seven faces' affinities 0.3 and 0.4 eV off on average, and up to 0.9 and 1.2; the surface energy is untested."}, "notes": ["The band edges are the crystal's own, and leave out the face's states in the gap.", "The cut isn't flat, but goes round some atoms.", "The cut breaks 8.7 Na–O (2.37 to 2.51 Å) and 8.7 Y–O (2.21 to 2.26 Å) bonds per nm², for the two new faces together.", "The slab is bare and stoichiometric. A learned potential (PET-OMat) chose its cut and starting positions, from which r²SCAN relaxed it, with its middle held. A reconstruction may have been missed.", "The remaining notes are on the crystal's structure and ground state.", "The gap in r²SCAN is typically 20 to 30% too narrow, by our tests."], "caution": "Some of these results are doubtful; see the notes after them.", "values": {"surface_energy_J_per_m2": 1.49, "ionisation_energy_eV": 6.84, "electron_affinity_eV": 2.41, "ionisation_energy_hse06_eV": 7.66, "electron_affinity_hse06_eV": 2.11, "gap_at_face_eV": 2.17, "filled_surface_states_above_valence_top_eV": 1.66, "empty_surface_states_below_conduction_bottom_eV": 0.6, "tensile_surface_stress_averaged_over_directions_N_per_m": -0.5, "outer_atoms_move_out_from_slab_middle_A": {"O": {"least": -0.46, "greatest": 0.28}}}, "structure": {"cell": {"a": 11.407, "b": 6.445, "c": 5.262}, "sites": [["Na", "4a", 0, 0, 0], ["Y", "4c", 0.2226, 0.25, 0.4979], ["Ge", "4c", 0.4037, 0.25, 0.0569], ["O", "4c", 0.0461, 0.25, 0.3226], ["O", "4c", 0.3906, 0.25, 0.7297], ["O", "8d", 0.1726, 0.5423, 0.7098]], "relaxed_in": "r²SCAN", "starting_structure": "a calculated one from the Materials Project", "slab": {"atoms": 84, "thickness_A": 16.8, "surface_cell": {"a": 5.26, "b": 13.1, "gamma": 90.0}}}, "ground_state": {"method": "r²SCAN", "program": "dft", "energy_above_hull_meV_per_atom": 0, "magnetic_order": "none"}, "notes_on_the_results": {"notes": ["Relaxing moves Na atoms by up to 1.7 Å, so the values are of a face that has rearranged, and may no longer end as it was cut."]}, "run_times": {"this_property": ["The learned potential PET-OMat, first guess at the structure, which DFT may not use (28 atoms): 7 s on 4 vCPUs (AMD EPYC).", "The learned potential PET-OMat, screening and relaxations of candidate slabs, 3 runs (at most 128 atoms): from 2.0 min (1 face) to 12 min (13 faces) on 16 vCPUs, summing to 19 min.", "r²SCAN relaxation in a fixed cell, 6 runs (cell with vacuum): from 27 s (56 atoms, 8 k-points, 5 steps) to 1.9 min (140 atoms, 6 k-points, 5 steps) on 16 vCPUs (Intel Xeon), summing to 6.5 min.", "r²SCAN single point, 8 runs (cell with vacuum): from 11 s (84 atoms, 2 k-points) to 1.9 min (140 atoms, 8 k-points) on 16 vCPUs (Intel Xeon), summing to 6.5 min.", "r²SCAN single point, 4 runs: from 20 s (28 atoms, 32 k-points) to 45 s (56 atoms, 3 k-points, cell with vacuum) on 4 vCPUs (Intel Xeon), summing to 2.1 min.", "r²SCAN single point with band energies, 3 runs (8 k-points, cell with vacuum): from 81 s (84 atoms, bands at 18 k-points) to 3.1 min (140 atoms, bands at 14 k-points) on 16 vCPUs (Intel Xeon), summing to 6.1 min.", "r²SCAN single point with band energies, 2 runs (28 atoms, bands at 1 k-point): 18 s (18 k-points) and 18 s (16 k-points) on 4 vCPUs (Intel Xeon).", "HSE06 single point, 4 runs: from 18 s (28 atoms, 18 k-points) to 3.3 min (56 atoms, 6 k-points, cell with vacuum) on 16 vCPUs (Intel Xeon), summing to 6.6 min.", "Together these used 12 vCPU-hours.", "These runs were for 3 cuts of its faces together."]}}